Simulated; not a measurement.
{"formula": "Sr3GeO5", "space_group": "P4/ncc", "property": "point defect", "of": {"defect": "Li on Sr's site", "site": ["Sr", "8f", 0.0558, 0.9442, 0.25]}, "method": {"name": "r²SCAN supercell at one k-point, searched from several starting structures in PBEsol, corrected for its size, and set against HSE06's band edges", "program": "VASP 6.6.1, with our DFT code for the band edges and the permittivity, and pydefect 0.10.1 for the correction", "known_error": "Twenty-four acceptors' levels were 0.26 eV from measured ones on average, and mostly too deep; formation energies were 0.5 eV off for Schottky and Frenkel pairs, nearly all in halides, and a like calculation of neutral oxygen vacancies was 0.8 eV off."}, "notes": ["Only the nearest neighbours are listed, so longer bonds may be left out.", "The remaining notes are on the crystal's structure and ground state.", "The gap in r²SCAN is typically 20 to 30% too narrow, by our tests."], "caution": "Some of these results are doubtful; see the notes after them.", "structure": {"origin_choice": 2, "cell": {"a": 7.074, "c": 11.116}, "sites": [["Sr", "4c", 0.25, 0.25, 0.0114], ["Sr", "8f", 0.0558, 0.9442, 0.25], ["Ge", "4b", 0.75, 0.25, 0], ["O", "4c", 0.25, 0.25, 0.2921], ["O", "16g", 0.0755, 0.663, 0.4023]], "relaxed_in": "r²SCAN", "starting_structure": "a calculated one from the Alexandria database"}, "values": {"stable_charges": null, "transition_levels": null, "formation_energy_with_fermi_level_at_valence_band_top_eV": null, "formation_energy_with_fermi_level_in_mid_gap_eV": null}, "ground_state": {"method": "r²SCAN", "program": "our DFT code", "energy_above_hull_meV_per_atom": 6, "magnetic_order": "none"}, "notes_on_the_results": {"notes": ["Charges from +1 to −1 were calculated, in a supercell of 72 atoms whose images lie 10.0 Å apart. There, at one mean-value k-point, away from Γ, VASP relaxed ten defect structures with PBEsol, and then, with r²SCAN, the best at each charge that the defect held. A relaxation stops, often at its first step in the second functional, once it is predicted to gain under 4 meV more in the first or 8 meV in the second, and that gain is counted. One that runs out of steps may have up to 50 meV left. The size correction (after Kumagai and Oba) uses a static permittivity of 11.0 to 14.0 by axis. Of two sites it is on the one that is lowest at a charge of −1, by 0.44 eV in PBEsol. Its other charges were started only there, and on another site its levels may differ.", "The band edges are HSE06's, by our DFT code, 4.6 eV apart. Aligned by the mean electrostatic potential, HSE06's valence-band top lies 0.75 eV below r²SCAN's, and its conduction-band bottom 0.21 eV above r²SCAN's, whose gap is 3.67 eV with the supercell's settings. Unless it is said below, a deep level stays put while those edges move, so its depth changes by that edge's shift.", "The defect's levels aren't settled, since at a charge of +1 a run didn't finish or didn't settle.", "The study goes on without counting those runs of the defect, so none of the numbers below is settled. That leaves no calculated state at a charge of +1, though one there may be stable. It may lie far lower, so any formation energy below may be far too high, and any charge beyond those that were calculated is a guess. As the Fermi level rises through the gap, the defect's charge goes from 0 to −1. (0/−1) lies 1.32 eV above the valence-band top and 3.31 eV below the conduction-band bottom: its hole traps itself on a single O (one with 5 Sr neighbours). That comes from the closed shell's own orbital, counted from the band edge, which avoids the self-interaction that spreads such a carrier. This level moves with that edge, so HSE06's shift is no part of its depth.", "At a charge of −1, it has 3 O at 1.93 to 2.07 Å, where Sr had 6 O at 2.47 to 2.62 Å (of which 3 O are now 3.17 to 3.43 Å away), and lies 0.9 Å off the site. At a charge of 0 the defect has the trapped hole. 88% of its orbital is on one O. The O's 5 bonds to Sr, of 2.38 to 3.07 Å, lengthen by between 0.10 and 0.19 Å.", "Formation energy, not settled: 0.39 eV with the Fermi level in mid-gap (1.39 eV at the valence-band top and −1.92 eV at the conduction-band bottom), under the conditions of growth that favour the defect most, with chemical potentials, counted from the elements at 0 K, of −2.57 eV for Li and −4.85 eV for Sr, in equilibrium with O₂ gas at 1000 K and 1 bar, solid SrO from the Materials Project, solid Sr₂GeO₄ from the Materials Project and solid Li₂SrGeO₄ (structure by analogy). Where the energy is below zero, the defect would form until it had moved the Fermi level. These energies put the crystal 6 meV per atom above its competing phases of other formulas, which is within the functional's error, so it is taken as level with them, which narrows the chemical potentials' range or fixes them.", "At a charge of 0 the defect can capture an electron from the conduction-band bottom, which frees 3.31 eV. Its luminescence isn't settled, since its levels aren't, so these numbers are only for information. The atoms then move, by 3.8 amu^½ Å in mass-weighted distance, and give 1.12 eV to phonons, so the emission peaks at 2.18 eV. Of that relaxation, 0.42 eV is the correction for the cell's size, mostly for the ions' polarisation beyond it. The motion and its forces are only those within the cell. By the forces that set off that motion, the phonons' mean energy is 38 meV, and so the Huang–Rhys factor is 29. That makes the band 0.49 eV wide at half its height in the cold, and 0.62 eV at 300 K. The two states' parabolas cross 1.1 eV up, which is the classical barrier to capture without light. Any error in HSE06's gap passes into these energies.", "At a charge of +1 at least one starting structure didn't settle, or rearranged the whole cell, and is left out."]}, "run_times": {"this_property": ["Our DFT code, r²SCAN single point (36 atoms, 16 k-points): 12 s on 4 vCPUs (Intel Xeon).", "Our DFT code, HSE06 single point with band energies (36 atoms, 18 k-points, bands at 1 k-point): 2.5 min on 16 vCPUs (Intel Xeon).", "Our DFT code, r²SCAN single point with band energies (36 atoms, 32 k-points, bands at 4 k-points): 21 s on 4 vCPUs (Intel Xeon).", "Our DFT code, r²SCAN DFPT Γ-point phonons, permittivity and Born charges with their ground state (36 atoms, 16 k-points, further k-points of its own for the field's response): 1.8 min on 16 vCPUs (AMD EPYC).", "pydefect, finite-size charge corrections, 23 runs: 2 to 7 s each on 4 vCPUs, summing to 83 s.", "Its runs, timed or not, include those on the perfect crystal, and any on an element, but not those behind its hull of competing phases."]}}